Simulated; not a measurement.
{"material": "amorphous Ti₅₉La₄₁ oxide", "nominal_atomic_percent": {"La": 14.67, "O": 64.22, "Ti": 21.11}, "how_its_cells_were_made": "The learned potential PET-MAD-S 1.6 cooled 6 melts of about 100 atoms (starting temperature 3500 to 4100 K) at 76 to 91 K/ps, with its pressure corrected to DFT's, to 45% of their starting temperature, and then to 300 K in a few ps. VASP, in r²SCAN+rVV10 without spin, then relaxed each glass's atoms and volume at 0 K. Springs kept the hot anions from pairing. So fast a quench leaves more disorder than a real glass has, and the composition may really crystallise or unmix.", "cell": "Number 2 of 6. One cell's values scatter about the glass's.", "atoms_in_the_cell": {"La": 14, "O": 63, "Ti": 21}, "structure": {"method": "A learned potential's quench, last relaxed in r²SCAN+rVV10 by our DFT code.", "cubic_cell_side_angstrom": 10.862, "positions_angstrom": {"La": [[3.0, 9.02, 8.24], [5.82, 0.68, 6.57], [1.04, 7.17, 5.48], [8.05, 5.65, 6.17], [3.48, 4.23, 5.76], [1.47, 0.97, 5.87], [8.75, 7.4, 2.9], [9.6, 10.81, 1.29], [2.96, 0.05, 0.92], [1.13, 7.73, 0.81], [2.75, 5.02, 9.43], [4.39, 8.21, 4.43], [5.03, 7.71, 0.62], [10.82, 3.59, 2.82]], "O": [[2.79, 6.16, 4.25], [7.37, 6.45, 1.09], [5.28, 9.16, 6.76], [3.4, 7.19, 6.61], [6.51, 8.59, 3.21], [7.42, 0.95, 2.37], [2.99, 8.81, 2.55], [9.77, 4.68, 7.65], [0.85, 10.03, 1.55], [9.93, 1.81, 9.27], [7.91, 0.24, 10.43], [3.31, 0.36, 7.44], [1.51, 5.18, 6.86], [0.56, 4.01, 9.61], [6.96, 8.31, 10.04], [8.7, 3.56, 1.61], [4.46, 1.54, 10.43], [9.41, 8.17, 0.75], [8.03, 9.59, 7.89], [1.29, 3.23, 4.92], [9.5, 8.25, 5.78], [6.82, 7.17, 7.31], [7.61, 5.5, 3.77], [6.04, 3.2, 4.11], [6.21, 4.07, 1.75], [5.61, 10.45, 8.96], [3.12, 6.27, 0.72], [7.11, 2.96, 10.2], [4.74, 7.51, 8.9], [10.18, 9.83, 9.37], [4.77, 4.18, 10.34], [5.47, 5.78, 5.33], [4.85, 6.37, 2.71], [10.26, 5.28, 4.99], [0.99, 6.59, 9.6], [5.24, 10.82, 4.18], [1.89, 0.96, 9.72], [0.16, 1.9, 1.05], [0.36, 8.13, 3.35], [4.69, 1.69, 1.97], [5.17, 2.36, 8.1], [10.33, 2.43, 6.62], [7.7, 10.72, 5.19], [2.21, 9.35, 5.12], [2.5, 2.95, 7.89], [1.05, 5.53, 2.21], [0.83, 8.32, 7.53], [2.49, 3.12, 0.3], [5.39, 10.12, 0.82], [8.82, 9.69, 3.22], [7.98, 1.32, 7.67], [9.38, 5.45, 10.73], [2.92, 8.93, 10.54], [7.04, 5.41, 9.64], [7.4, 3.79, 7.42], [4.68, 4.95, 7.83], [9.33, 7.18, 8.72], [0.04, 10.82, 4.25], [2.55, 0.65, 3.38], [3.85, 1.99, 5.39], [10.22, 10.55, 6.81], [8.92, 2.72, 4.01], [3.57, 3.92, 2.7]], "Ti": [[0.22, 4.15, 6.16], [5.9, 5.06, 3.55], [8.3, 7.18, 10.49], [7.54, 2.74, 2.95], [4.17, 1.39, 3.69], [8.87, 0.19, 8.89], [0.79, 2.31, 10.28], [10.01, 8.76, 7.82], [6.19, 3.9, 8.89], [10.4, 5.57, 9.25], [9.06, 2.78, 7.86], [4.99, 6.63, 7.27], [3.49, 1.7, 8.65], [1.46, 9.6, 3.41], [7.02, 10.33, 3.49], [9.48, 10.06, 5.21], [2.91, 5.59, 2.5], [6.44, 8.77, 8.24], [6.0, 0.42, 10.52], [4.23, 3.17, 0.9], [7.53, 4.47, 0.46]]}}, "density": {"method": "The volume that VASP's r²SCAN+rVV10 gave after the learned potential's quench.", "known_error": "It was 4% from the measured density (root mean square) in 45 oxide glasses and dense films.", "g_per_cm3": 5.13}, "thermal_conductivity": {"method": "Calculated by the harmonic theory of Allen and Feldman, in r²SCAN+rVV10 without spin, by our plane-wave PAW DFT code. That relaxed the cell's atoms again at its volume, to 0.003 eV/Å, and found its force constants by perturbation theory, at 500 eV and Γ. They were interpolated to 4×4×4 wavevectors, with the long-ranged forces of the Born charges. A mode's diffusivity sums its couplings to the others by the heat flux, and we gave that sum's delta function a Gaussian's standard deviation of 1.1 meV, which is four spacings of the lower half of the modes. The modes have Bose–Einstein statistics, and the structure is frozen at every temperature. Anharmonicity, the long free paths of sound waves, any electrons' heat and a film's interfaces are left out.", "known_error": "It usually reads low, and it failed its check on films. For about 55 bulk oxide glasses at room temperature, it gave a median 0.8 of the measured value, and 0.65 to 1.1 for eight in ten. About a quarter of those were measured as diffusivities, which we multiplied by our own heat capacities. For 19 oxide and nitride films the median was 0.8 too, but that range was 0.5 to 1.6, and it predicted the changes between one laboratory's films no better than assuming none. In–Zn and In–Ga–Zn oxides read 0.45 to 0.75, and no oxide of Hf or Zr could be checked. Other temperatures are nearly unchecked, and the cold values can be much lower still, as Si₃N₄'s was at 100 K.", "cautions": ["Some of these results are doubtful; see the notes after them."], "at_300_k_w_per_m_k": 0.86, "along_x_y_and_z_at_300_k_w_per_m_k": [0.892, 0.874, 0.813], "by_temperature_w_per_m_k": {"100 K": 0.421, "150 K": 0.587, "200 K": 0.709, "250 K": 0.797, "300 K": 0.86, "400 K": 0.938, "500 K": 0.982, "600 K": 1.01}, "notes_on_the_results": {"cautions": ["In this cell, some interpolated modes away from Γ are imaginary, and are left out."]}}, "dielectric_response": {"method": "Perturbation theory in r²SCAN+rVV10 by our DFT code, on a shifted 2×2×2 mesh, with the ions' part from the harmonic modes at Γ. One soft mode can dominate that part in a cell.", "known_error": "These weren't themselves checked against measurements. In 356 oxide cells both constants were a median 2% above those of a method in VASP, whose static constant erred by about 25% against measured oxides. That one was 1.6 to 1.8 times too high for five of nine films with much La or Zr, and only 0.4 to 0.6 of the four highest measured constants, those of Nb₂O₅, SrTa₂O₆, LaLuO₃ and a bismuth borate.", "electronic_dielectric_constant": 4.78, "static_dielectric_constant": 26.7, "mean_born_charges_e": {"La": 4.34, "O": -2.54, "Ti": 4.73}}, "run_times": ["r²SCAN+rVV10 relaxation, perturbation theory with a field and Allen–Feldman sums in our DFT code (98 atoms): 656 s on 16 vCPUs (AMD EPYC)."]}